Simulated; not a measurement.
{"formula": "Y2AgAu2", "space_group": "P4/mbm", "property": "Bader charges", "method": {"name": "r²SCAN, with Bader's analysis of the density", "program": "our DFT code", "known_error": "In our tests on over 100 crystals, our DFT code's and VASP's mean charges of an element differed by 0.01 e in the median, and by about 0.3 e at most, in perchlorates, where our DFT code's match a calculation with all the electrons."}, "notes": ["A Bader charge is not an oxidation state: in a salt it's usually smaller, and in an alloy it also counts how the atoms share the space.", "Our own script averages the atoms' charges, and gives any maximum of the density on a bond between two like atoms of a non-metal or metalloid to those atoms.", "Electrons between the atoms, as in an electride, count as an atom's unless the density has a maximum there.", "The values leave out spin–orbit coupling."], "values": {"mean_charges_e": {"Y": 1.78, "Ag": -0.49, "Au": -1.53}, "mean_basin_volumes_Å3": {"Y": 15.6, "Ag": 26.2, "Au": 28.5}}, "structure": {"cell": {"a": 7.828, "c": 3.737}, "sites": [["Y", "4g", 0.1684, 0.6684, 0], ["Ag", "2b", 0, 0, 0.5], ["Au", "4h", 0.3688, 0.8688, 0.5]], "relaxed_in": "r²SCAN", "starting_structure": "a calculated one from the Open Quantum Materials Database"}, "ground_state": {"method": "r²SCAN", "program": "our DFT code", "energy_above_hull_meV_per_atom": 26, "magnetic_order": "none"}, "run_times": {"this_property": ["Our DFT code, r²SCAN single point with Bader charges (10 atoms, 400 k-points): 54 s on 4 vCPUs (Intel Xeon)."]}}